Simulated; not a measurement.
{"formula": "CsLiCeBr6", "space_group": "P-31c", "property": "effective masses", "method": {"name": "r²SCAN+rVV10 without spin–orbit coupling or phonons, as the bare bands' conductivity masses, averaged over each edge's carriers at 300 K", "program": "The DFT code and BoltzTraP2 26.3.1"}, "notes": ["A carrier's mass is the harmonic mean over directions.", "The distance to the next band is the least at one k-point, among the states within 0.1 eV of the edge.", "A density-of-states mass gives the effective density of states at 300 K, and can lie under the conductivity mass where a band isn't parabolic.", "Values are capped at 50 mₑ. A heavier mass is only rough, and the interpolation's noise can make it far too light.", "The remaining notes are on the crystal's structure and ground state.", "r²SCAN leaves the 4f electron of trivalent Ce at the Fermi level, which can make an insulator a metal. A partly filled 4f shell has several states in r²SCAN, and a calculation can end in one that is up to 0.1 eV per atom above the lowest.", "The gap of a halide in r²SCAN+rVV10 is typically 25 to 35% too narrow, by our tests."], "caution": "Some of these results are doubtful; see the notes after them.", "structure": {"cell": {"a": 7.051, "c": 16.289}, "sites": [["Cs", "2b", 0, 0, 0], ["Li", "2c", "1/3", "2/3", 0.25], ["Ce", "2d", "2/3", "1/3", 0.25], ["Br", "12i", 0.0054, 0.3666, 0.1519]], "relaxed_in": "r²SCAN+rVV10", "starting_structure": "a calculated one from the Alexandria database"}, "values": {"electron_mass_mₑ": "over 50", "electron_masses_by_direction_mₑ": {"in the ab plane": "over 50", "along c": "over 50"}, "electron_density_of_states_mass_mₑ": 36, "effective_density_of_conduction_states_at_300_K_per_cm3": 5.3e+21, "conduction_bottom_at": "Γ", "distance_to_the_next_conduction_band_eV": 0.0, "hole_mass_mₑ": 10, "hole_masses_by_direction_mₑ": {"in the ab plane": 8.0, "along c": 26}, "hole_density_of_states_mass_mₑ": 12, "effective_density_of_valence_states_at_300_K_per_cm3": 1e+21, "valence_top_at": "M", "distance_to_the_next_valence_band_eV": 0.0}, "ground_state": {"method": "r²SCAN+rVV10", "program": "dft", "energy_above_hull_meV_per_atom": 52, "magnetic_order": "none"}, "notes_on_the_results": {"notes": ["The conduction band comes within 0.02 eV of its bottom at M too.", "Electrons, whose edge lies at Γ: 17000 mₑ in the ab plane and over 100000 along c, with a harmonic mean of 23000. Their band comes within 0.02 eV of that edge at M, where the gap counts as direct. Their density-of-states mass, with all bands and valleys, is 35.6 mₑ. Two bands meet at the edge, to within 5 meV.", "With spin–orbit coupling the valence top is at Γ, so the holes' masses may differ from these.", "The conduction band may be cerium's 4f, which r²SCAN misplaces.", "The remaining notes are on the crystal's structure and ground state.", "Its Ce comes out tetravalent, with no moment, which is doubtful in a compound without N, O, F or Cl: in our tests Ce was trivalent in all 30 such compounds that had a gap and a measured structure, though most of their formulas ask for that. So the real crystal, if it exists, may have moments on Ce, and then a narrower gap or none, whatever the method's usual error."], "on_the_method": {"known_error": "We have no test on bands as narrow as its electrons' and holes', whose masses depend strongly on the functional, and whose real carriers often hop as small polarons."}}, "run_times": {"this_property": ["r²SCAN+rVV10 single point with band energies, 4 runs (18 atoms, 32 k-points): from 7 s (bands at 17 k-points) to 84 s (bands at 320 k-points) on 16 vCPUs, summing to 2.7 min.", "BoltzTraP2, band interpolation and Boltzmann transport (18 atoms, 28 bands, 62 irreducible k-points): 5 s on 4 vCPUs (Intel Xeon).", "Together these used 43 vCPU-minutes."]}}